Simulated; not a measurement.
{"series": "decomposition of an adsorbed fragment, as the crystal changes (reaction: NH₂* → NH* + H*; face: (001)-2×1; cover of the other sites: H; site: the two atoms of one dimer; other atom's group: nothing)", "what_changes": "the crystal", "about": "These values are gathered from the members' own records, and the series may have further members that aren't given here. A pair of members is compared in the methods that have both. The methods disagree on it if two put it in opposite orders, each by more than any stated margin, and it's otherwise too close to tell if one is within that margin. Signs are counted likewise. A percentage is null where the mean size is within the margin. Agreement between methods doesn't show that they're right.", "quantities": [{"quantity": "the barrier from the lowest earlier minimum on the surface to the saddle, in eV", "methods_and_checks": [{"for": ["3C-SiC, at the two atoms of one dimer (Si–NH₂ and bare Si)"], "about": "Plane-wave PAW DFT on slabs in the DFT code, with no zero-point terms. A learned potential proposed the structures, r²SCAN+rVV10 converged them, and any other method is a single point on those. This sort of step missed our check against measurements. Against a barrier that we estimated from the measured lifetime of SiH₃ on Si(001) and an assumed prefactor, with zero-point terms added and the lowest of our mechanisms, r²SCAN+rVV10 was 0.34 eV too low (36% of its size). On the same structures the error was 0.34 eV (37%) in HSE06-D3(BJ), 0.53 eV (56%) in rev-vdW-DF2, 0.40 eV (43%) in RPBE. RPBE has no dispersion term, so can put a state that dispersion binds, as it does a large adsorbed molecule, far too high. The methods' agreement is therefore also counted without it."}, {"for": ["diamond, at the two atoms of one dimer (C–NH₂ and bare C)"], "about": "Plane-wave PAW DFT on slabs in the DFT code, with no zero-point terms. A learned potential proposed the structures, r²SCAN+rVV10 converged them, and any other method is a single point on those. This sort of step missed our check against measurements. Against a barrier that we estimated from the measured lifetime of SiH₃ on Si(001) and an assumed prefactor, with zero-point terms added and the lowest of our mechanisms, r²SCAN+rVV10 was 0.34 eV too low (36% of its size). On the same structures the error was 0.34 eV (37%) in HSE06-D3(BJ), 0.53 eV (56%) in rev-vdW-DF2, 0.40 eV (43%) in RPBE. RPBE has no dispersion term, so can put a state that dispersion binds, as it does a large adsorbed molecule, far too high. The methods' agreement is therefore also counted without it. A value “on a cluster” is a hybrid's on the slab, corrected to the named method on a cluster that is cut from it, and so isn't independent of that hybrid's."}], "members": [{"member": "3C-SiC, at the two atoms of one dimer (Si–NH₂ and bare Si)", "note": "Its own record lists a doubt.", "r²SCAN+rVV10": 2.47, "HSE06-D3(BJ)": 2.64, "rev-vdW-DF2": 2.3, "RPBE": 2.35}, {"member": "diamond, at the two atoms of one dimer (C–NH₂ and bare C)", "r²SCAN+rVV10": 1.55, "CCSD(T) on a cluster": 1.65, "HSE06-D3(BJ)": 1.6, "rev-vdW-DF2": 1.39, "RPBE": 1.4, "ωB97M-V": 1.67}], "agreement": {"margin": 0.03, "all methods but RPBE and CCSD(T) on a cluster": {"on_each_member's_sign": {"agree": 2, "disagree": 0}, "on_each_pair's_order": {"agree": 1, "disagree": 0}}, "all methods": {"on_each_member's_sign": {"agree": 2, "disagree": 0}, "on_each_pair's_order": {"agree": 1, "disagree": 0}}, "HSE06-D3(BJ) against r²SCAN+rVV10": {"on_each_member's_sign": {"agree": 2, "disagree": 0}, "on_each_pair's_order": {"agree": 1, "disagree": 0}, "mean_difference": 0.11, "mean_absolute_difference_as_percent_of_the_mean_size": 5.5, "mean_absolute_difference_in_changes_between_members_as_percent_of_their_mean_size": 13.0}, "rev-vdW-DF2 against r²SCAN+rVV10": {"on_each_member's_sign": {"agree": 2, "disagree": 0}, "on_each_pair's_order": {"agree": 1, "disagree": 0}, "mean_difference": -0.165, "mean_absolute_difference_as_percent_of_the_mean_size": 8.2, "mean_absolute_difference_in_changes_between_members_as_percent_of_their_mean_size": 1.1}, "RPBE against r²SCAN+rVV10": {"on_each_member's_sign": {"agree": 2, "disagree": 0}, "on_each_pair's_order": {"agree": 1, "disagree": 0}, "mean_difference": -0.135, "mean_absolute_difference_as_percent_of_the_mean_size": 6.7, "mean_absolute_difference_in_changes_between_members_as_percent_of_their_mean_size": 3.3}}}, {"quantity": "the largest rise on the whole way from the reactants to the products, any desorption included, in eV", "methods_and_checks": [{"for": ["3C-SiC, at the two atoms of one dimer (Si–NH₂ and bare Si)"], "about": "Plane-wave PAW DFT on slabs in the DFT code, with no zero-point terms. A learned potential proposed the structures, r²SCAN+rVV10 converged them, and any other method is a single point on those. This sort of step missed our check against measurements. Against a barrier that we estimated from the measured lifetime of SiH₃ on Si(001) and an assumed prefactor, with zero-point terms added and the lowest of our mechanisms, r²SCAN+rVV10 was 0.34 eV too low (36% of its size). On the same structures the error was 0.34 eV (37%) in HSE06-D3(BJ), 0.53 eV (56%) in rev-vdW-DF2, 0.40 eV (43%) in RPBE. RPBE has no dispersion term, so can put a state that dispersion binds, as it does a large adsorbed molecule, far too high. The methods' agreement is therefore also counted without it."}, {"for": ["diamond, at the two atoms of one dimer (C–NH₂ and bare C)"], "about": "Plane-wave PAW DFT on slabs in the DFT code, with no zero-point terms. A learned potential proposed the structures, r²SCAN+rVV10 converged them, and any other method is a single point on those. This sort of step missed our check against measurements. Against a barrier that we estimated from the measured lifetime of SiH₃ on Si(001) and an assumed prefactor, with zero-point terms added and the lowest of our mechanisms, r²SCAN+rVV10 was 0.34 eV too low (36% of its size). On the same structures the error was 0.34 eV (37%) in HSE06-D3(BJ), 0.53 eV (56%) in rev-vdW-DF2, 0.40 eV (43%) in RPBE. RPBE has no dispersion term, so can put a state that dispersion binds, as it does a large adsorbed molecule, far too high. The methods' agreement is therefore also counted without it. A value “on a cluster” is a hybrid's on the slab, corrected to the named method on a cluster that is cut from it, and so isn't independent of that hybrid's."}], "members": [{"member": "3C-SiC, at the two atoms of one dimer (Si–NH₂ and bare Si)", "note": "Its own record lists a doubt.", "r²SCAN+rVV10": 2.47, "HSE06-D3(BJ)": 2.64, "rev-vdW-DF2": 2.3, "RPBE": 2.35}, {"member": "diamond, at the two atoms of one dimer (C–NH₂ and bare C)", "r²SCAN+rVV10": 1.55, "CCSD(T) on a cluster": 1.65, "HSE06-D3(BJ)": 1.6, "rev-vdW-DF2": 1.39, "RPBE": 1.4, "ωB97M-V": 1.67}], "agreement": {"margin": 0.03, "all methods but RPBE and CCSD(T) on a cluster": {"on_each_member's_sign": {"agree": 2, "disagree": 0}, "on_each_pair's_order": {"agree": 1, "disagree": 0}}, "all methods": {"on_each_member's_sign": {"agree": 2, "disagree": 0}, "on_each_pair's_order": {"agree": 1, "disagree": 0}}, "HSE06-D3(BJ) against r²SCAN+rVV10": {"on_each_member's_sign": {"agree": 2, "disagree": 0}, "on_each_pair's_order": {"agree": 1, "disagree": 0}, "mean_difference": 0.11, "mean_absolute_difference_as_percent_of_the_mean_size": 5.5, "mean_absolute_difference_in_changes_between_members_as_percent_of_their_mean_size": 13.0}, "rev-vdW-DF2 against r²SCAN+rVV10": {"on_each_member's_sign": {"agree": 2, "disagree": 0}, "on_each_pair's_order": {"agree": 1, "disagree": 0}, "mean_difference": -0.165, "mean_absolute_difference_as_percent_of_the_mean_size": 8.2, "mean_absolute_difference_in_changes_between_members_as_percent_of_their_mean_size": 1.1}, "RPBE against r²SCAN+rVV10": {"on_each_member's_sign": {"agree": 2, "disagree": 0}, "on_each_pair's_order": {"agree": 1, "disagree": 0}, "mean_difference": -0.135, "mean_absolute_difference_as_percent_of_the_mean_size": 6.7, "mean_absolute_difference_in_changes_between_members_as_percent_of_their_mean_size": 3.3}}}, {"quantity": "the reaction energy, in eV", "methods_and_checks": [{"for": ["3C-SiC, at the two atoms of one dimer (Si–NH₂ and bare Si)"], "about": "Plane-wave PAW DFT on slabs in the DFT code, with no zero-point terms. A learned potential proposed the structures, r²SCAN+rVV10 converged them, and any other method is a single point on those. This sort of step missed our check against measurements. Against a barrier that we estimated from the measured lifetime of SiH₃ on Si(001) and an assumed prefactor, with zero-point terms added and the lowest of our mechanisms, r²SCAN+rVV10 was 0.34 eV too low (36% of its size). On the same structures the error was 0.34 eV (37%) in HSE06-D3(BJ), 0.53 eV (56%) in rev-vdW-DF2, 0.40 eV (43%) in RPBE. RPBE has no dispersion term, so can put a state that dispersion binds, as it does a large adsorbed molecule, far too high. The methods' agreement is therefore also counted without it."}, {"for": ["diamond, at the two atoms of one dimer (C–NH₂ and bare C)"], "about": "Plane-wave PAW DFT on slabs in the DFT code, with no zero-point terms. A learned potential proposed the structures, r²SCAN+rVV10 converged them, and any other method is a single point on those. This sort of step missed our check against measurements. Against a barrier that we estimated from the measured lifetime of SiH₃ on Si(001) and an assumed prefactor, with zero-point terms added and the lowest of our mechanisms, r²SCAN+rVV10 was 0.34 eV too low (36% of its size). On the same structures the error was 0.34 eV (37%) in HSE06-D3(BJ), 0.53 eV (56%) in rev-vdW-DF2, 0.40 eV (43%) in RPBE. RPBE has no dispersion term, so can put a state that dispersion binds, as it does a large adsorbed molecule, far too high. The methods' agreement is therefore also counted without it. A value “on a cluster” is a hybrid's on the slab, corrected to the named method on a cluster that is cut from it, and so isn't independent of that hybrid's."}], "members": [{"member": "3C-SiC, at the two atoms of one dimer (Si–NH₂ and bare Si)", "note": "Its own record lists a doubt.", "r²SCAN+rVV10": 0.86, "HSE06-D3(BJ)": 0.95, "rev-vdW-DF2": 0.83, "RPBE": 0.84}, {"member": "diamond, at the two atoms of one dimer (C–NH₂ and bare C)", "r²SCAN+rVV10": -0.31, "CCSD(T) on a cluster": -0.31, "HSE06-D3(BJ)": -0.28, "rev-vdW-DF2": -0.33, "RPBE": -0.31, "ωB97M-V": -0.31}], "agreement": {"margin": 0.03, "all methods but RPBE and CCSD(T) on a cluster": {"on_each_member's_sign": {"agree": 2, "disagree": 0}, "on_each_pair's_order": {"agree": 1, "disagree": 0}}, "all methods": {"on_each_member's_sign": {"agree": 2, "disagree": 0}, "on_each_pair's_order": {"agree": 1, "disagree": 0}}, "HSE06-D3(BJ) against r²SCAN+rVV10": {"on_each_member's_sign": {"agree": 2, "disagree": 0}, "on_each_pair's_order": {"agree": 1, "disagree": 0}, "mean_difference": 0.06, "mean_absolute_difference_as_percent_of_the_mean_size": 10.3, "mean_absolute_difference_in_changes_between_members_as_percent_of_their_mean_size": 5.1}, "rev-vdW-DF2 against r²SCAN+rVV10": {"on_each_member's_sign": {"agree": 2, "disagree": 0}, "on_each_pair's_order": {"agree": 1, "disagree": 0}, "mean_difference": -0.025, "mean_absolute_difference_as_percent_of_the_mean_size": 4.3, "mean_absolute_difference_in_changes_between_members_as_percent_of_their_mean_size": 0.9}, "RPBE against r²SCAN+rVV10": {"on_each_member's_sign": {"agree": 2, "disagree": 0}, "on_each_pair's_order": {"agree": 1, "disagree": 0}, "mean_difference": -0.01, "mean_absolute_difference_as_percent_of_the_mean_size": 1.7, "mean_absolute_difference_in_changes_between_members_as_percent_of_their_mean_size": 1.7}}}]}